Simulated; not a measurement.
{"series": "Hf in the voids of amorphous Ta–N", "what_changes": "the share of N", "about": "These values are gathered from the members' own records, and the series may have further members that aren't given here. A pair of members is compared in the methods that have both. The methods disagree on it if two put it in opposite orders, each by more than any stated margin, and it's otherwise too close to tell if one is within that margin. Signs are counted likewise. A percentage is null where the mean size is within the margin. Agreement between methods doesn't show that they're right.", "quantities": [{"quantity": "the mean solution energy of an extra atom that was put into a void, against its element, in eV", "methods_and_checks": ["Plane-wave PAW DFT, on paths that a learned potential proposed, in cells of 100 to 120 atoms that learned potentials quenched. The other methods are single points on them, and PBEsol's and RPBE's are scaled to their own volumes. This missed its check. It rests on three loose measurements of Cu's activation energy, with a mark of 25% on average. The last probably includes the energy of solution, and our mean top over the element is 58% under it. We found no value that we could use for amorphous Ta–N, Ta–Si–N, Ti–Si–N, W–N or a carbide. In 32 scored cases in metallic glasses the same barrier was on average 53% off, and too low in all. So these single hops' barriers and rates shouldn't be taken for those of long-range diffusion. No solution energy was checked. Sites differ, so in nitrides and carbides a case's mean solution energy has a standard error of about 0.24 eV (34% of its typical size), and its mean barrier one of 0.23 eV (18%). In other hosts those are 0.16 eV (26%) and 0.18 eV (16%)."], "members": [{"member": "amorphous Ta₄N", "note": "In 1 of 6 places it took a host atom's site.", "r²SCAN": 0.03, "PBEsol": -0.02, "RPBE": 0.14}, {"member": "amorphous Ta₂N", "note": "In 2 of 6 places it took a host atom's site. Its record has doubts on 3 of 6 places.", "r²SCAN": -0.68, "PBEsol": -0.85, "RPBE": -0.49}, {"member": "amorphous TaN", "note": "In 1 of 6 places it took a host atom's site. Its record has doubts on 1 of 6 places.", "r²SCAN": -0.9, "PBEsol": -1.39, "RPBE": -0.58}, {"member": "amorphous Ta₄N₅", "note": "Its record has doubts on 3 of 6 places.", "PBEsol": -1.66, "RPBE": -0.92}]}, {"quantity": "the mean barrier of the lowest single hop that was found from where it came to rest, in eV", "methods_and_checks": ["Plane-wave PAW DFT, on paths that a learned potential proposed, in cells of 100 to 120 atoms that learned potentials quenched. The other methods are single points on them, and PBEsol's and RPBE's are scaled to their own volumes. This missed its check. It rests on three loose measurements of Cu's activation energy, with a mark of 25% on average. The last probably includes the energy of solution, and our mean top over the element is 58% under it. We found no value that we could use for amorphous Ta–N, Ta–Si–N, Ti–Si–N, W–N or a carbide. In 32 scored cases in metallic glasses the same barrier was on average 53% off, and too low in all. So these single hops' barriers and rates shouldn't be taken for those of long-range diffusion. No solution energy was checked. Sites differ, so in nitrides and carbides a case's mean solution energy has a standard error of about 0.24 eV (34% of its typical size), and its mean barrier one of 0.23 eV (18%). In other hosts those are 0.16 eV (26%) and 0.18 eV (16%)."], "members": [{"member": "amorphous Ta₄N", "note": "In 1 of 6 places it took a host atom's site.", "r²SCAN": 2.44, "PBEsol": 2.36, "RPBE": 2.26}, {"member": "amorphous Ta₂N", "note": "In 2 of 6 places it took a host atom's site. Its record has doubts on 3 of 6 places.", "r²SCAN": 2.37, "PBEsol": 2.47, "RPBE": 2.15}, {"member": "amorphous TaN", "note": "In 1 of 6 places it took a host atom's site. Its record has doubts on 1 of 6 places.", "r²SCAN": 2.27, "PBEsol": 2.26, "RPBE": 1.98}, {"member": "amorphous Ta₄N₅", "note": "Its record has doubts on 3 of 6 places.", "r²SCAN": 1.46, "PBEsol": 1.5, "RPBE": 1.33}], "agreement": {"margin": 0.05, "all methods": {"on_each_member's_sign": {"agree": 4, "disagree": 0}, "on_each_pair's_order": {"agree": 5, "disagree": 1}}, "PBEsol against r²SCAN": {"on_each_member's_sign": {"agree": 4, "disagree": 0}, "on_each_pair's_order": {"agree": 5, "disagree": 1}, "mean_difference": 0.0125, "mean_absolute_difference_as_percent_of_the_mean_size": 2.7, "mean_absolute_difference_in_changes_between_members_as_percent_of_their_mean_size": 19.4}, "RPBE against r²SCAN": {"on_each_member's_sign": {"agree": 4, "disagree": 0}, "on_each_pair's_order": {"agree": 6, "disagree": 0}, "mean_difference": -0.205, "mean_absolute_difference_as_percent_of_the_mean_size": 9.6, "mean_absolute_difference_in_changes_between_members_as_percent_of_their_mean_size": 17.1}}}, {"quantity": "the mean energy at that hop's top, against the guest's element, in eV", "methods_and_checks": ["Plane-wave PAW DFT, on paths that a learned potential proposed, in cells of 100 to 120 atoms that learned potentials quenched. The other methods are single points on them, and PBEsol's and RPBE's are scaled to their own volumes. This missed its check. It rests on three loose measurements of Cu's activation energy, with a mark of 25% on average. The last probably includes the energy of solution, and our mean top over the element is 58% under it. We found no value that we could use for amorphous Ta–N, Ta–Si–N, Ti–Si–N, W–N or a carbide. In 32 scored cases in metallic glasses the same barrier was on average 53% off, and too low in all. So these single hops' barriers and rates shouldn't be taken for those of long-range diffusion. No solution energy was checked. Sites differ, so in nitrides and carbides a case's mean solution energy has a standard error of about 0.24 eV (34% of its typical size), and its mean barrier one of 0.23 eV (18%). In other hosts those are 0.16 eV (26%) and 0.18 eV (16%)."], "members": [{"member": "amorphous Ta₄N", "note": "In 1 of 6 places it took a host atom's site.", "r²SCAN": 2.48, "PBEsol": 2.33, "RPBE": 2.4}, {"member": "amorphous Ta₂N", "note": "In 2 of 6 places it took a host atom's site. Its record has doubts on 3 of 6 places.", "r²SCAN": 1.69, "PBEsol": 1.62, "RPBE": 1.66}, {"member": "amorphous TaN", "note": "In 1 of 6 places it took a host atom's site. Its record has doubts on 1 of 6 places.", "r²SCAN": 1.37, "PBEsol": 0.87, "RPBE": 1.4}, {"member": "amorphous Ta₄N₅", "note": "Its record has doubts on 3 of 6 places.", "r²SCAN": 0.2, "PBEsol": -0.16, "RPBE": 0.41}], "agreement": {"margin": 0.05, "all methods": {"on_each_member's_sign": {"agree": 3, "disagree": 1}, "on_each_pair's_order": {"agree": 6, "disagree": 0}}, "PBEsol against r²SCAN": {"on_each_member's_sign": {"agree": 3, "disagree": 1}, "on_each_pair's_order": {"agree": 6, "disagree": 0}, "mean_difference": -0.27, "mean_absolute_difference_as_percent_of_the_mean_size": 18.8, "mean_absolute_difference_in_changes_between_members_as_percent_of_their_mean_size": 20.9}, "RPBE against r²SCAN": {"on_each_member's_sign": {"agree": 4, "disagree": 0}, "on_each_pair's_order": {"agree": 6, "disagree": 0}, "mean_difference": 0.0325, "mean_absolute_difference_as_percent_of_the_mean_size": 6.1, "mean_absolute_difference_in_changes_between_members_as_percent_of_their_mean_size": 13.0}}}]}